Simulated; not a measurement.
{"formula": "Ag6Zn", "space_group": "R-3m", "property": "electric field gradients and quadrupole couplings", "method": {"name": "r²SCAN", "program": "dft", "known_error": "In our tests on 74 crystals, 83 quadrupole couplings of various elements lay typically 10% from the measured ones, and within 25% four times in five, though small ones can be far off."}, "notes": ["The gradients are for atoms at rest. Vzz is the tensor's principal value of largest size. A coupling is the size of eQVzz/h, for the isotope's tabulated quadrupole moment Q (Stone, IAEA, INDC(NDS)-0833, 2021). A site's number counts its element's sites in the structure's order."], "caution": "Some of these results are doubtful; see the notes after them.", "values": {"sites": {"Ag1": {"Vzz_1e21_V_per_m2": 0.93, "asymmetry": 0.0}, "Ag2": {"Vzz_1e21_V_per_m2": -0.93, "asymmetry": 0.0}, "Ag3": {"Vzz_1e21_V_per_m2": null}, "Zn": {"Vzz_1e21_V_per_m2": -0.19, "asymmetry": 0.0, "Vzz_axis": "along c (towards a neighbouring Ag)", "isotope": "67Zn", "quadrupole_coupling_size_MHz": 0.565, "highest_NQR_line_MHz": 0.17}}}, "structure": {"cell": {"a": 4.577, "c": 19.558}, "sites": [["Ag", "6c", 0, 0, 0.1401], ["Ag", "6c", 0, 0, 0.2875], ["Ag", "6c", 0, 0, 0.4289], ["Zn", "3a", 0, 0, 0]], "relaxed_in": "r²SCAN", "starting_structure": "a calculated one from the Alexandria database"}, "ground_state": {"method": "r²SCAN", "program": "dft", "energy_above_hull_meV_per_atom": 39, "magnetic_order": "none"}, "notes_on_the_results": {"notes": ["In 10²¹ V/m², Vzz comes out as +0.01 (asymmetry 0.00) at Ag3. That isn't given as a value, since it changes much with the k-points.", "At Zn, a coarser mesh of k-points changes the gradient by 14%.", "At Ag1 and Ag2, a coarser mesh of k-points may change the gradient by up to a quarter, or by 0.04 × 10²¹ V/m² where it is small."]}, "run_times": {"this_property": ["r²SCAN single point with electric field gradients (7 atoms, 4,000 k-points): 11 s on 16 vCPUs (AMD EPYC).", "r²SCAN single point with electric field gradients (7 atoms, 1,568 k-points): 22 s on 4 vCPUs (AMD EPYC).", "Together these used 4.4 vCPU-minutes."]}}